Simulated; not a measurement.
{"formula": "WO2Cl2", "space_group": "Pmc2_1", "property": "point defect", "of": {"defect": "O vacancy", "site": ["O", "2a", 0, 0.0071, 0.2308]}, "method": {"name": "DD-RSH-CAM supercell at one k-point, with the atoms held where r²SCAN+rVV10 left them after a search in PBEsol, and corrected for its size", "program": "VASP 6.6.1, with our DFT code for the band gap and the permittivities, and pydefect 0.10.1 for the correction", "known_error": "Seven anion vacancies' levels were 0.2 eV from measured ones on average."}, "notes": ["Charges from +2 to −2 were calculated, in a supercell of 50 atoms whose images lie 10.9 Å apart. There, at one mean-value k-point, away from Γ, VASP relaxed 15 defect structures with PBEsol, and then, with r²SCAN+rVV10, the best at each charge that the defect held. A relaxation stops, often at its first step in the second functional, once it is predicted to gain under 4 meV more in the first or 8 meV in the second, and that gain is counted. One that runs out of steps may have up to 50 meV left. The size correction (after Kumagai and Oba) uses a static permittivity of 3.9 to 8.9 by axis. Of two sites it is on the one that is lowest at a charge of +2, by 0.05 eV in PBEsol. Its other charges were started only there, and on another site its levels may differ.", "Only the nearest neighbours are listed, so longer bonds may be left out.", "The remaining notes are on the crystal's structure and ground state.", "The gap in r²SCAN+rVV10 is typically 20 to 30% too narrow, by our tests."], "caution": "Some of these results are doubtful; see the notes after them.", "structure": {"cell": {"a": 7.978, "b": 3.865, "c": 7.623}, "sites": [["W", "2a", 0, 0.0554, 0], ["O", "2a", 0, 0.0071, 0.2308], ["O", "2a", 0, 0.4925, 0.483], ["Cl", "4c", 0.2838, 0.0165, 0.4664]], "relaxed_in": "r²SCAN+rVV10", "starting_structure": "a calculated one from the Materials Project"}, "values": {"host_band_gap_eV": 4.64, "stable_charges": [2, 1, 0], "further_charges_may_be_stable": true, "transition_levels": [{"charges": "+2/+1", "above_valence_band_eV": 2.62, "below_conduction_band_eV": 2.02}, {"charges": "+1/0", "above_valence_band_eV": null, "below_conduction_band_eV": null}]}, "ground_state": {"method": "r²SCAN+rVV10", "program": "our DFT code", "energy_above_hull_meV_per_atom": 17, "magnetic_order": "none"}, "notes_on_the_results": {"notes": ["VASP then ran DD-RSH-CAM on four of the defect's structures and on the perfect cell, with the atoms held. Those are the states that were stable in r²SCAN or might become so, and the hybrid hasn't tested any other charge. The valence-band top is the perfect cell's highest level, moved by r²SCAN's step from its k-point to the true top, and the gap of 4.6 eV is DD-RSH-CAM's by our DFT code. These values leave out spin–orbit coupling, which narrows the ground state's gap by 0.07 eV. DD-RSH-CAM's share of exact exchange falls from 100% at short range to 28% at long range, which is the inverse of the crystal's electronic permittivity, and is half way between at 0.4 Å. Where a band edge is made of d levels whose shell isn't full, DD-RSH-CAM's gap can be far too wide: by 1 to 3 eV in the monoxides from MnO to NiO (Liu et al., 2020, J. Phys.: Condens. Matter 32, 015502). In our tests it is 0.7 eV too wide in TiO₂, whose shell is empty, and in LiCoO₂, whose cobalt has no moment, it is 6.5 eV where HSE06 gives 4.2.", "As the Fermi level rises through the gap, the defect's charge goes from +2 to +1, then 0. (+2/+1) lies 2.62 eV above the valence-band top and 2.02 eV below the conduction-band bottom. (+1/0) isn't settled: at a charge of 0, a further electron may well be held like the one before it, but this method can't show by how much. It isn't known whether the defect can turn negative.", "Counting from the valence-band top, the study from r²SCAN+rVV10's energies, in HSE06's gap of 3.2 eV, has (+2/+1) at 1.74 eV; (+1/0) not settled. That puts (+2/+1) 1.45 eV below HSE06's conduction-band bottom. That study's energy at a charge of +1 isn't plain r²SCAN's, whose self-interaction tends to spread a carrier. The trapped electron's energy is taken from its orbital, as calculated in the same structure without that carrier. Not all of that study's levels are settled.", "At a charge of +2, one Cl atom nearby moves 1.6 Å towards the site, and then has 2 W at 2.38 to 2.86 Å and 1 O at 2.85 Å, while one other Cl atom moves 1.5 Å towards the site. At a charge of +1, with one unpaired electron and 48% of the atoms' spin on one W, one Cl atom nearby moves 1.6 Å towards the site, and then has 2 W at 2.37 to 2.87 Å and 1 O at 2.84 Å, while one other Cl atom moves 1.4 Å towards the site.", "At a charge of +1, DD-RSH-CAM leaves a force of 2.4 eV/Å, net of any in the perfect cell, on an atom, so that state might gain up to some tenths of an eV by relaxing. With self-interaction taken out, the study in r²SCAN traps an electron 1.45 eV from the conduction-band bottom, at a charge of +1. Methods can differ by half an eV or more on such a carrier, even on one structure.", "The remaining notes are on the crystal's structure and ground state.", "The crystal lies 17 meV per atom above another structure of this formula, one from our own calculations in space group Cc."]}, "run_times": {"this_property": ["Our DFT code, r²SCAN DFPT permittivity and Born charges with their ground state (10 atoms, 72 k-points, further k-points of its own for the field's response): 21 s on 16 vCPUs (AMD EPYC).", "Our DFT code, RPA@r²SCAN dielectric matrix at one q-point with its ground state (10 atoms, 2 k-points, 981 empty bands, 150 eV screening cutoff): 15 s on 16 vCPUs (AMD EPYC).", "Our DFT code, DD-RSH-CAM single point (10 atoms, 54 k-points): 45 s on 16 vCPUs (AMD EPYC).", "Our DFT code, DD-RSH-CAM's screened stand-in single point with band energies (10 atoms, 54 k-points, bands at 4 k-points): 2.4 min on 16 vCPUs (AMD EPYC).", "Our DFT code, r²SCAN single point, 2 runs (10 atoms): 11 s (40 k-points) and 18 s (160 k-points) on 4 vCPUs (AMD EPYC).", "Our DFT code, r²SCAN single point with band energies, 2 runs (10 atoms, 40 k-points): 12 s (bands at 20 k-points) and 24 s (bands at 69 k-points) on 4 vCPUs (AMD EPYC).", "Our DFT code, HSE06 single point with band energies (10 atoms, 54 k-points, bands at 4 k-points): 63 s on 16 vCPUs (AMD EPYC).", "Our DFT code, r²SCAN single point with band energies (10 atoms, 108 k-points, bands at 4 k-points): 10 s on 4 vCPUs (AMD EPYC).", "Our DFT code, r²SCAN DFPT Γ-point phonons, permittivity and Born charges with their ground state (10 atoms, 72 k-points, further k-points of its own for the field's response): 33 s on 16 vCPUs (AMD EPYC).", "pydefect, finite-size charge corrections, 24 runs: 2 to 5 s each on 4 vCPUs, summing to 66 s.", "Its runs, timed or not, include those on the perfect crystal, and the semilocal search for the defect's structures."]}}